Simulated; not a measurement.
{"formula": "NaTl2UI8", "space_group": "P2/m", "property": "magnetic ground state among collinear orders", "method": {"name": "r²SCAN+U (U = 1 eV on uranium)", "program": "dft", "known_error": "On oxides and halides of Ce and uranium we have tested it on only two measured magnets, which are too few to give its error."}, "notes": ["The moments are spins alone, and a site's is that within a sphere whose radius is about 0.4 of its atom's shortest bond.", "A label such as I2 counts that element's sites, in the structure's order.", "The values with spin–orbit coupling rest on a further run, with no atom moved and the spins started along c. All the others leave it out. A small change in an actinide's spin doesn't show that the coupling matters little.", "The moments on uranium are the spins alone, without the orbital moment, which opposes the spin and is usually as large or larger. The real moments on uranium, and their order, may be quite different, or they may vanish.", "In our tests on UO₂, CeO₂ and CeF₃, the gap in r²SCAN+U was about 1 to 3 eV too narrow (against the measured gaps in Chen and Kaltsoyannis, J. Phys. Chem. C 126, 11426, 2022; Lukens et al., Chemical Science, 2023; and Itoh et al., Journal of Luminescence, 2009)."], "caution": "Some of these results are doubtful; see the notes after them.", "structure": {"cell": {"a": 7.3, "b": 9.456, "c": 8.165, "beta": 90.64}, "sites": [["Na", "1a", 0, 0, 0], ["Tl", "2l", 0.5, 0.2363, 0.5], ["U", "1b", 0, 0.5, 0], ["I", "2m", 0.2536, 0, 0.3132], ["I", "2n", 0.2064, 0.5, 0.3095], ["I", "4o", 0.2427, 0.2774, 0.8687]], "relaxed_in": "r²SCAN+U (U = 1 eV on uranium)", "starting_structure": "a calculated one from the Alexandria database"}, "values": {"magnetic_order": "antiferromagnetic", "kind_of_order_is_decided_in_this_method": true, "net_moment_μB_per_formula_unit": 0.0, "site_moments_μB": {"U": [1.67, -1.67], "I2": [0.09, -0.09], "I3": [0.07, -0.07]}, "with_spin_orbit": {"sizes_of_spin_moments_μB": {"U": 1.49}}, "without_it_on_the_same_k_points": {"sizes_of_spin_moments_μB": {"U": 1.67}}, "list_of_orders": [{"order": "the ground state's order (spins opposed in all of the U–U pairs at 7.30 Å, none at 8.16 Å and none at 9.46 Å)", "energy_meV_per_magnetic_atom": -4.6}, {"order": "spins opposed in none of the U–U pairs at 7.30 Å, all at 8.16 Å and none at 9.46 Å", "energy_meV_per_magnetic_atom": -4.5}, {"order": "spins opposed in all of the U–U pairs at 7.30 Å, all at 8.16 Å and all at 9.46 Å", "energy_meV_per_magnetic_atom": -3.7}, {"order": "spins opposed in all of the U–U pairs at 7.30 Å, none at 8.16 Å and all at 9.46 Å", "energy_meV_per_magnetic_atom": -3.5}, {"order": "parallel spins", "energy_meV_per_magnetic_atom": 0}]}, "ground_state": {"method": "r²SCAN+U", "program": "dft", "energy_above_hull_meV_per_atom": 88}, "notes_on_the_results": {"notes": ["By their coarse meshes of k-points, the list's energies can be several meV off.", "Spins are opposed in all of the U–U pairs at 7.30 Å and in none at 8.16 Å. The spins form alternating (100) layers, 7.3 Å apart. With its spins parallel, the net moment is 1.00 μB per formula unit, which counts the spin outside the spheres too.", "This is the lowest state found from nine collinear starts. The list's distances and energies, per U, are from rougher runs with fewer k-points, on the structure relaxed from parallel spins. With the full k-points, and relaxed only where that promised a gain, this state lies 4.2 meV per U below parallel spins. Relaxing this order promised next to no gain, so its structure is the one to which the parallel start relaxed. The list leaves out further states, from −3.2 up.", "The electrons with a U may settle in several states, and this is the lowest that a search found in this cell.", "The ground state's band edges weren't searched for again with spin–orbit coupling, so its gap with that may be too wide."]}}